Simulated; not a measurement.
{"material": "AlN with In on 16.7% of the cation sites, as a (0001) film at +2% biaxial strain", "series": ["AlN with 8 X on cation sites, in a cell of 48 formula units, as a film at +2% strain: the element X changes", "AlN with n In on cation sites, in a cell of 48 formula units, as a film at +2% strain: the number n changes", "AlN with 8 In on cation sites, in a cell of 48 formula units, as a film: the strain changes"], "method": "Plane-wave PAW DFT in our DFT code, with static nuclei, in a neutral periodic cell of 48 formula units, Al40In8N48. Structures were searched with the learned potential PET-MAD, which also proposed the steps, and relaxed on r²SCAN+rVV10's forces at the k-point (¼, ¼, ¼). Values in r²SCAN, PBEsol and LDA are each relaxed again in that functional, on its own lattice, and HSE06's are single points on the r²SCAN+rVV10 structures. Energies, gaps and charges are taken on four k-points that include Γ, after a search for lower electronic states, which also tries spin in the main method, and in the others if the gap is narrow. A gap is between the last filled and the first empty level there, a defect's included. The smooth cutoff is centred at 570 eV, or 510 eV in HSE06. The film is a bulk cell with no surfaces, whose plane is held at this strain from the same composition's stress-free wurtzite phase (positive is tensile). Its height is free. The cations are in one fixed quasi-random arrangement. Coordinations are Hoppe's effective ones, with their weighted bond lengths. The dopants' and vacancies' sites aren't searched again in the reversed state, so it can differ in energy. Uniform reversal is a climbing elastic band on which the columns of atoms along c are held in step. The atoms are otherwise free. A barrier is its top over the starting state. That top wasn't tested for a second unstable direction, so a lower way may lie beside it. The polarisation is half the charge that a reversal moves along c, by Berry phases. Those phases, and the images' and the reversed state's energies, are at (¼, ¼, ¼). The steepest slope is the field along c at which the band's own path would run downhill throughout. Nothing is relaxed in a field, so it only estimates the intrinsic coercive field. Real films switch by nuclei and moving walls, at lower fields. The free path holds no atoms, and its barrier depends on the cell's size. It was searched with PET-MAD, on which its way between the saddles rests. The other methods have only the saddle that is highest in the main one.", "known_errors": ["The checks against measurements give mean differences, for r²SCAN+rVV10 unless another method is named. Our marks were set beforehand. A value's is in brackets, and changes between compositions or stresses have to be within 50% of their size, with 80% going the right way.", "The polarisation, against the remanent one of AlScN, AlBN, AlYN, AlGdN, GaScN and ZnMgO films: 7% off on 15 values (mark 10%); the changes are 37% off; 6 of 6 go the right way. This met our marks.", "The steepest slope of a uniform reversal's energy against its polarisation, in stress-free cells, against alloy films' coercive fields: 4.0 times as large on 9 values (mark 50%). This missed our marks. In clamped AlScN it's 6 times. Films switch by nuclei and moving walls.", "That slope's relative changes, against those of coercive fields: the changes are 39% off; 12 of 14 go the right way. This met our marks.", "Barriers have no measured values. Other dopants weren't checked, nor the effects of vacancies.", "VASP's r²SCAN+rVV10 differs by 1% on 6 barriers (of 228 meV per formula unit on average).", "In undoped crystals, on 24 barriers (of 409 meV per formula unit on average), the differences from the RPA are 3% for r²SCAN+rVV10, 4% for r²SCAN, 8% for PBEsol, 4% for LDA and 2% for HSE06.", "The free path is searched twice, the second time harder, and the lower sound one is kept. ", "Our DFT code warns that the Berry phases' mesh is coarse, but 2×2×4 k-points changed 7 polarisations by 0.2% at most.", "Another quasi-random arrangement of the dopants changed 12 uniform barriers by 4% on average, and 19 meV per formula unit at most."], "starting_state": {"r²SCAN+rVV10": {"a_A": 3.235, "c_A": 5.039, "c_over_a": 1.557, "mean_u": 0.3864, "least_and_most_buckling_of_a_column_A": [0.34, 0.65], "volume_per_cation_site_A3": 22.84, "by_element": {"Al": {"coordination": 4.0, "bond_A": 1.919, "bader_charge_e": 2.49}, "In": {"coordination": 4.0, "bond_A": 2.135, "bader_charge_e": 1.56}, "N": {"coordination": 3.8, "bond_A": 1.937, "bader_charge_e": -2.34}}, "mean_stress_in_the_plane_GPa": 8.0}, "gap_eV": {"r²SCAN+rVV10": 3.14, "HSE06": 3.91}}, "uniform_reversal": {"by the layered hexagonal structure": {"motion": "Each buckled layer flattens, and buckles the other way.", "barrier_meV_per_formula_unit": {"r²SCAN+rVV10": 367.4, "r²SCAN": 372.6, "PBEsol": 336.0, "LDA": 344.8, "HSE06": 365.2}, "polarisation_uC_per_cm2": {"r²SCAN+rVV10": 121.4, "r²SCAN": 121.3, "PBEsol": 120.6, "LDA": 122.6}, "steepest_slope_as_a_field_there_and_back_MV_per_cm": {"r²SCAN+rVV10": [32.2, 32.0], "r²SCAN": [32.2, 32.1], "PBEsol": [29.4, 29.2], "LDA": [30.6, 30.4]}, "reversed_state's_energy_meV_per_formula_unit": {"r²SCAN+rVV10": 0.2, "r²SCAN": 0.1, "PBEsol": 0.1, "LDA": 0.1}, "r²SCAN+rVV10": {"anions'_mean_travel_against_the_cations_A": 1.145, "effective_charge_of_an_anion_over_that_travel_e": -3.02, "images": {"charge_switched_uC_per_cm2": [0.0, 7.7, 18.9, 35.5, 60.1, 89.9, 121.3, 152.9, 182.7, 207.4, 224.0, 235.2, 242.8], "energy_meV_per_formula_unit": [0.0, 18.6, 68.0, 143.2, 243.9, 333.2, 367.7, 332.8, 243.3, 142.2, 67.5, 18.4, 0.2], "largest_force_left_eV_per_A": 0.05}}, "top": {"r²SCAN+rVV10": {"a_A": 3.235, "c_A": 4.521, "c_over_a": 1.397, "mean_u": 0.5, "least_and_most_buckling_of_a_column_A": [0.0, 0.0], "volume_per_cation_site_A3": 20.49, "by_element": {"Al": {"coordination": 3.6, "bond_A": 1.866, "bader_charge_e": 2.52}, "In": {"coordination": 4.3, "bond_A": 2.091, "bader_charge_e": 1.65}, "N": {"coordination": 3.5, "bond_A": 1.887, "bader_charge_e": -2.37}}, "mean_stress_in_the_plane_GPa": -17.7}, "gap_eV": {"r²SCAN+rVV10": 2.82, "HSE06": 3.56}}}}, "lowest_free_path_found": {"search": "PET-MAD relaxed 10 paths, towards 1 reversed state. The one that was kept, by its r²SCAN+rVV10 top, began as the route by the layered hexagonal structure, taken as a moving front. It has 18 high summits in PET-MAD, of which r²SCAN+rVV10 refined 1.", "barrier_meV_per_formula_unit": {"r²SCAN+rVV10": 84.6, "r²SCAN": 81.5, "PBEsol": 81.7, "LDA": 85.3, "HSE06": 81.9}, "r²SCAN+rVV10": {"barrier_eV_per_cell": 4.06, "barrier_over_the_lowest_uniform_one": 0.23, "columns_at_the_top": {"under a fifth of the way": 15, "on their way": 2, "over four fifths of the way": 7}}, "top": {"r²SCAN+rVV10": {"a_A": 3.235, "c_A": 5.084, "c_over_a": 1.571, "mean_u": 0.4622, "least_and_most_buckling_of_a_column_A": [-0.67, 0.66], "volume_per_cation_site_A3": 23.04, "by_element": {"Al": {"coordination": 3.9, "bond_A": 1.91, "bader_charge_e": 2.49}, "In": {"coordination": 3.9, "bond_A": 2.13, "bader_charge_e": 1.56}, "N": {"coordination": 3.7, "bond_A": 1.927, "bader_charge_e": -2.34}}, "mean_stress_in_the_plane_GPa": 6.2}, "gap_eV": {"r²SCAN+rVV10": 2.98, "HSE06": 3.74}}}, "changes": {"from": "AlN with In on 16.7% of the cation sites, as a (0001) film at 0% biaxial strain", "the barrier to uniform reversal by the layered hexagonal structure, in meV per formula unit": {"r²SCAN+rVV10": -141.5, "r²SCAN": -137.2, "PBEsol": -138.0, "LDA": -144.8, "HSE06": -138.5, "methods_agree_on_the_sign": "yes"}, "the barrier on the lowest free path found, in meV per formula unit": {"r²SCAN+rVV10": -18.4, "r²SCAN": -17.3, "PBEsol": -17.8, "LDA": -18.7, "HSE06": -17.0, "methods_agree_on_the_sign": "yes"}, "the polarisation that reverses by the layered hexagonal structure, in μC/cm²": {"r²SCAN+rVV10": -9.0, "r²SCAN": -8.8, "PBEsol": -9.3, "LDA": -9.5, "methods_agree_on_the_sign": "yes"}}, "r²SCAN+rVV10_structure_at_the_top_by_the_layered_hexagonal_structure": {"cell_A": [[9.706, 0.0, 0.0], [0.0, 11.208, 0.0], [0.0, 0.0, 9.041]], "fractional_positions": {"Al": "0.0005 0.0020 0.9697; 0.1624 0.2470 0.9702; 0.0004 0.1633 0.2208; 0.1629 0.4099 0.2112; 0.9958 0.0018 0.4743; 0.1598 0.2484 0.4727; 0.9977 0.1660 0.7228; 0.1574 0.4085 0.7313; 0.0017 0.5014 0.9613; 0.1610 0.7540 0.9706; 0.0025 0.6702 0.2182; 0.1627 0.9222 0.2122; 0.9979 0.5020 0.4828; 0.1577 0.7537 0.4728; 0.9973 0.6668 0.7256; 0.1604 0.9220 0.7310; 0.3293 0.0017 0.9708; 0.4995 0.2479 0.9768; 0.3294 0.1696 0.2124; 0.5006 0.4061 0.2154; 0.5035 0.2452 0.4647; 0.3288 0.1649 0.7297; 0.3303 0.4938 0.9711; 0.4997 0.7511 0.9658; 0.4987 0.9263 0.2221; 0.5061 0.7547 0.4781; 0.5021 0.9225 0.7219; 0.8356 0.2521 0.9655; 0.6683 0.1643 0.2285; 0.6728 0.0003 0.4742; 0.8350 0.2492 0.4786; 0.6708 0.1639 0.7150; 0.8374 0.4166 0.7229; 0.6680 0.5001 0.9663; 0.8373 0.7480 0.9635; 0.8387 0.9193 0.2289; 0.6725 0.5009 0.4752; 0.8374 0.7506 0.4812; 0.6725 0.6706 0.7224; 0.8374 0.9163 0.7159", "In": "0.3294 0.0030 0.4719; 0.5063 0.4072 0.7228; 0.3289 0.6637 0.2198; 0.3303 0.4936 0.4713; 0.3300 0.6710 0.7230; 0.6707 0.0006 0.9714; 0.8417 0.4143 0.2213; 0.6709 0.6717 0.2212", "N": "0.9998 0.0031 0.2205; 0.1612 0.2467 0.2139; 0.9990 0.1649 0.4767; 0.1460 0.4072 0.4732; 0.9974 0.0034 0.7233; 0.1636 0.2450 0.7289; 0.9964 0.1662 0.9669; 0.1614 0.4121 0.9694; 0.0186 0.5110 0.2187; 0.1524 0.7618 0.2125; 0.0005 0.6645 0.4788; 0.1489 0.9128 0.4711; 0.0012 0.5010 0.7255; 0.1478 0.7617 0.7308; 0.9989 0.6647 0.9650; 0.1646 0.9208 0.9720; 0.3305 0.0040 0.2114; 0.5008 0.2415 0.2198; 0.3301 0.1858 0.4675; 0.5190 0.4079 0.4608; 0.3293 0.9999 0.7314; 0.4999 0.2261 0.7214; 0.3315 0.1685 0.9747; 0.5007 0.4138 0.9770; 0.3322 0.4785 0.2087; 0.4981 0.7686 0.2224; 0.3314 0.6830 0.4726; 0.5138 0.9162 0.4785; 0.3182 0.4882 0.7341; 0.5156 0.7595 0.7215; 0.3315 0.6649 0.9710; 0.4858 0.9131 0.9652; 0.6695 0.9994 0.2322; 0.8354 0.2341 0.2277; 0.6695 0.1658 0.4714; 0.8351 0.4168 0.4839; 0.6729 0.0001 0.7132; 0.8333 0.2505 0.7162; 0.6692 0.1825 0.9721; 0.8369 0.4169 0.9601; 0.6550 0.4930 0.2129; 0.8510 0.7591 0.2284; 0.6691 0.6658 0.4828; 0.8354 0.9164 0.4747; 0.6817 0.5080 0.7285; 0.8360 0.7521 0.7162; 0.6684 0.6690 0.9606; 0.8501 0.9077 0.9701"}}, "run_times": ["one route's r²SCAN+rVV10 relaxations and elastic bands in our DFT code, with starts and steps from PET-MAD (96 atoms): 508 s on 8 vCPUs (AMD EPYC).", "a search for paths with PET-MAD, and its r²SCAN+rVV10 saddles in our DFT code, 2 runs (96 atoms): 3,580 to 6,253 s each on 16 vCPUs (Intel Xeon).", "r²SCAN+rVV10 single points in our DFT code, with a search for lower electronic states and Bader charges (96 atoms): 285 s on 8 vCPUs (Intel Xeon).", "the phases, bands and saddle relaxed again in r²SCAN, in our DFT code, with steps from PET-MAD (96 atoms): 683 s on 8 vCPUs (Intel Xeon).", "r²SCAN single points in our DFT code, with a search for lower electronic states (96 atoms): 80 s on 8 vCPUs (Intel Xeon).", "the phases, bands and saddle relaxed again in PBEsol, in our DFT code, with steps from PET-MAD (96 atoms): 311 s on 8 vCPUs (Intel Xeon).", "PBEsol single points in our DFT code, with a search for lower electronic states (96 atoms): 111 s on 8 vCPUs (Intel Xeon).", "the phases, bands and saddle relaxed again in LDA, in our DFT code, with steps from PET-MAD (96 atoms): 743 s on 8 vCPUs (Intel Xeon).", "LDA single points in our DFT code, with a search for lower electronic states (96 atoms): 51 s on 8 vCPUs (Intel Xeon).", "HSE06 single points in our DFT code, with a search for lower electronic states (96 atoms): 1,245 s on 16 vCPUs (Intel Xeon).", "r²SCAN+rVV10 single points in our DFT code, with a search for lower electronic states and Berry phases (96 atoms): 153 s on 8 vCPUs (AMD EPYC).", "r²SCAN single points in our DFT code, with a search for lower electronic states and Berry phases (96 atoms): 265 s on 8 vCPUs (Intel Xeon).", "PBEsol single points in our DFT code, with a search for lower electronic states and Berry phases (96 atoms): 81 s on 8 vCPUs (AMD EPYC).", "LDA single points in our DFT code, with a search for lower electronic states and Berry phases (96 atoms): 200 s on 8 vCPUs (Intel Xeon)."]}